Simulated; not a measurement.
{"formula": "AgMnF5", "space_group": "C2/c", "property": "relaxed structure and formation energy", "method": {"name": "r²SCAN+U (U = 1.7 eV on Mn)", "program": "dft", "known_error": "On oxides and halides with a U in our tests, it missed measured formation enthalpies by 0.03 eV per atom and volumes by 1% on average. Its competing phases and elements may have used any of our builds. Put on one zero, their energies agreed within 0.13 meV per atom in nine of ten, but about one magnetic run in fifty ended in another state."}, "notes": ["A learned potential took the relaxation's first steps, and DFT finished it. No distortion of lower symmetry was looked for, except any that an order of spins or orbitals brings, so the crystal may be unstable against one.", "The hull is built from a list of measured and predicted phases of these elements, in the same method. Most of those were relaxed by a learned potential and then loosely by DFT, which in a few left the potential's cell as it was.", "The energies of the metals with a U, and of O₂, F₂ and Cl₂, each have a shift that is fitted to measured formation enthalpies.", "In our tests on fluorides of Cr and Co, the method favoured the metal's higher valence by about 0.2 eV per metal atom, which bears on the energy above the hull.", "The states at the Fermi level are averaged over about 0.1 eV.", "A label such as F1 counts that element's sites, in the structure's order.", "The formation energy is relative to fcc Ag, Mn's fitted energy and F₂'s fitted energy.", "Our list of phases has no other structure of this formula, so none was compared.", "r²SCAN+U can choose the wrong magnetic order, or give one to a crystal that really has none."], "caution": "Some of these results are doubtful; see the notes after them.", "structure": {"cell": {"a": 7.626, "b": 7.853, "c": 7.586, "beta": 120.69}, "sites": [["Ag", "4a", 0, 0, 0], ["Mn", "4b", 0, 0.5, 0], ["F", "4e", 0, 0.459, 0.25], ["F", "8f", 0.0275, 0.2717, 0.9748], ["F", "8f", 0.222, 0.023, 0.3539]], "relaxed_in": "r²SCAN+U (U = 1.7 eV on Mn)", "before_relaxation": {"source": "a calculated one, made by putting other elements into a structure from the Materials Project or the Crystallography Open Database and relaxing it with the learned potential PET-OMat", "space_group": "C2/c", "cell": {"a": 7.5, "b": 8.025, "c": 7.841, "beta": 116.6}, "sites": [["Ag", "4a", 0, 0, 0], ["Mn", "4b", 0, 0.5, 0], ["F", "4e", 0, 0.4838, 0.25], ["F", "8f", 0.0133, 0.2656, 0.9903], ["F", "8f", 0.2189, 0.0117, 0.3782]]}}, "values": {"formation_energy_eV_per_atom": -2.178, "energy_above_hull_meV_per_atom": 2, "band_gap_eV": 0.0, "states_at_fermi_level_per_eV_per_atom": 0.19, "unenhanced_sommerfeld_coefficient_mJ_per_K2_per_mol_of_atoms": 0.46, "density_g_per_cm3": 4.38, "volume_Å3_per_atom": 13.95, "magnetic_order": "ferrimagnetic", "kind_of_order_is_decided_in_this_method": true, "net_moment_μB_per_formula_unit": 3.0, "dimensions_of_bonding": 3, "is_polar": false, "nearest_neighbours_Å": {"Mn–F": 1.83, "Ag–F": 2.16}, "neighbours": {"Ag": "6 F (2 at 2.16, 2 at 2.34 and 2 at 2.46 Å) [AgF₆ octahedron, uneven bonds, angles 75 to 105°]", "Mn": "6 F (4 at 1.83 and 2 at 1.92 Å) [MnF₆ octahedron]", "F1": "2 Mn at 1.92 Å (161° apart)", "F2": "1 Mn at 1.83 Å and 1 Ag at 2.16 Å (Mn–F–Ag 160°)", "F3": "1 Mn at 1.83 Å and 2 Ag at 2.34 and 2.46 Å"}, "shortest_distances_of_other_pairs_Å": {"Ag–Mn": 3.76, "Ag–Ag": 3.79, "Mn–Mn": 3.79}, "lowest_mixture_of_other_formulas": [{"formula": "Ag2MnF6", "space_group": "P4_2/mnm", "share_of_atoms": 0.429, "formation_energy_eV_per_atom": -2.002, "structure_is_from": "OQMD"}, {"formula": "AgMnF6", "space_group": "P-1", "share_of_atoms": 0.381, "formation_energy_eV_per_atom": -2.082, "structure_is_from": "our own calculations"}, {"formula": "MnF3", "space_group": "C2/c", "share_of_atoms": 0.191, "formation_energy_eV_per_atom": -2.774, "structure_is_from": "the Materials Project"}], "energy_above_that_mixture_meV_per_atom": 2}, "notes_on_the_results": {"notes": ["Through its 6 F, Ag shares edges with 2 Ag, and corners with 6 Mn. Through its 6 F, Mn shares corners with 6 Ag and 2 Mn (Mn–F–Mn 161°).", "Occupations of the d shells' natural orbitals, out of 1 for each spin, with U = 1.7 eV on Mn: Mn, majority 0.99 × 3, 0.64, 0.44 and minority 0.25, 0.19, 0.11, 0.10, 0.09.", "The electrons with a U may settle in several states, and this is the lowest that a search found in this cell.", "It has no gap, as the valence and conduction bands overlap, by at least 0.54 eV.", "The crystal comes out as a metal with its U, which suits insulators: a U favours moments, and an order of charges or orbitals that would open a gap can be missed."]}, "run_times": {"relaxation_and_ground_state": ["r²SCAN+U single point, 6 runs (14 atoms): from 8 s (32 k-points, spin-polarised, light settings) to 1.8 min (512 k-points, spin-polarised) on 4 vCPUs, summing to 3.2 min.", "r²SCAN+U single point, 25 runs (spin-polarised): from 9 s (14 atoms, 144 k-points, light settings) to 3.1 min (56 atoms, 120 k-points) on 16 vCPUs (AMD EPYC), summing to 13 min.", "r²SCAN+U search for the lowest filling of the orbitals, 2 runs (14 atoms, 18 k-points, spin-polarised, light settings): 15 to 33 s each on 4 vCPUs.", "r²SCAN+U relaxation, 2 runs (14 atoms, spin-polarised): 58 s (175 k-points, 11 steps) and 61 s (180 k-points, 9 steps) on 4 vCPUs (AMD EPYC 9R45).", "r²SCAN+U relaxation, 2 runs (spin-polarised, 7 steps): 1.9 min (56 atoms, 60 k-points) and 2.0 min (28 atoms, 240 k-points) on 16 vCPUs (AMD EPYC).", "r²SCAN+U single point with band energies, 5 runs (14 atoms, 480 k-points, spin-polarised): from 24 s (bands at 34 k-points) to 64 s (bands at 340 k-points) on 16 vCPUs (AMD EPYC), summing to 2.9 min.", "Together these used 5.6 vCPU-hours."]}}